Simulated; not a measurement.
{"formula": "ZnMnCl4", "space_group": "P2/m", "property": "orbital make-up of the electronic states", "method": {"name": "r²SCAN+U+rVV10 (U = 1.7 eV on Mn), with Löwdin's projections of the states", "program": "our DFT code", "known_error": "In our tests on eleven compounds of Cr to Ni, VASP's U, which acts on other orbitals than our DFT code's, gave the d states 1 to 9 points more of the valence edge, in one made the lowest empty state another band's, and moved the d states' centre up by up to 0.4 eV and the anion's p down by up to 0.6 in the five where those were compared, while another choice of orbitals often changes a share by 10 to 60% of itself."}, "notes": ["Our DFT code projects the states on free atoms' orbitals, made orthogonal by Löwdin's method, and our own script averages over energy, so counts and shares are approximate.", "A shell's centre is the mean energy of the middle 80% of its filled states, over all its element's atoms, and its marks are the means around their 10% and 90% points. Its count includes its share of the bonds, so a formally empty shell has one too.", "In our tests against measurement (in arXiv:1505.05245 and arXiv:2007.11150), r²SCAN put the d states of Zn and Cd 1.6 to 3.2 eV too high.", "Energies are from the valence-band top, and states are counted down to −12 eV, or −17 for Zn 3d and Cl 3p. A shell may have gaps between its marks, so its centre is a mean and needn't be a level. Weight in a distant band can pull a mark far out, and the centre too.", "The U lowers the filled states of the shell that it acts on and raises the empty ones, so these figures depend on its size.", "The shares of the highest filled and the lowest empty state are means over any states that are degenerate with them. Those within 0.3 eV can differ, since a flatter band nearby can outweigh that state.", "The rest of the states lies in shells that aren't named, such as most elements' outer s, or in no orbital, as between the atoms. At the lowest empty state it is so large that the named shells are a poor description. Most metals' empty p shells aren't projected on, so their neighbours' counts and shares take in part of that weight.", "The remaining notes are on the crystal's structure and ground state.", "In our tests on five chlorides and bromides, the gap in r²SCAN with a U was up to 1.5 eV too narrow.", "r²SCAN+U+rVV10 can choose the wrong magnetic order, or give one to a crystal that really has none."], "values": {"filled_shells": {"Zn 3d": {"electrons_per_atom": 10.0, "centre_eV": -5.72, "lower_mark_eV": -5.9, "upper_mark_eV": -4.6}, "Mn 3d": {"electrons_per_atom": 5.2, "centre_eV": -2.73, "lower_mark_eV": -4.2, "upper_mark_eV": -0.5}, "Cl 3p": {"electrons_per_atom": 5.6, "centre_eV": -2.54, "lower_mark_eV": -4.6, "upper_mark_eV": -0.9}}, "shares_within_0.3_eV_of_the_valence_band_top_percent": {"Cl 3p": 64, "Mn 3d": 35, "the rest": 1}, "shares_within_0.3_eV_of_the_conduction_band_bottom_percent": {"Mn 3d": 52, "Cl 3p": 9, "the rest": 39}, "shares_of_the_highest_filled_state_percent": {"Cl 3p": 67, "Mn 3d": 32}, "shares_of_the_lowest_empty_state_percent": {"Mn 3d": 18, "Cl 3p": 13, "the rest": 69}}, "structure": {"cell": {"a": 6.266, "b": 3.609, "c": 6.173, "beta": 109.65}, "sites": [["Zn", "1a", 0, 0, 0], ["Mn", "1e", 0.5, 0.5, 0], ["Cl", "2m", 0.2454, 0, 0.7619], ["Cl", "2n", 0.2369, 0.5, 0.2355]], "relaxed_in": "r²SCAN+U+rVV10 (U = 1.7 eV on Mn)", "starting_structure": "a calculated one from the Open Quantum Materials Database"}, "ground_state": {"method": "r²SCAN+U+rVV10", "program": "our DFT code", "energy_above_hull_meV_per_atom": 13, "magnetic_order": "antiferromagnetic"}, "run_times": {"this_property": ["Our DFT code, r²SCAN+U+rVV10 single point with density of states (12 atoms, 84 k-points, 675-point k-mesh for the density of states, spin-polarised): 46 s on 16 vCPUs (Intel Xeon)."]}}